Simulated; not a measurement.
{"formula": "HgCd3O4", "space_group": "Pmn2_1", "property": "Seebeck coefficient against doping and temperature", "of": {"carriers": "electrons"}, "method": {"name": "Boltzmann equation at a constant relaxation time, on r²SCAN's bands with spin–orbit coupling", "program": "The DFT code and BoltzTraP2 26.3.1", "known_error": "In our tests on six undoped semimetals at 300 K, it had the wrong sign in four, and missed the measured coefficients by 9 to 177 μV/K. In later tests with the DFT code on ScAs and WSi₂, whose bands overlap by over 1 eV, it had the right signs, and missed their small coefficients by up to 7 μV/K. In our tests on 18 doped crystals with gaps under 1 eV in r²SCAN, it missed 76 measured coefficients by 24 μV/K in the median, and nine in ten by under 100."}, "notes": ["BoltzTraP2 interpolated the bands from 132 k-points that symmetry leaves distinct, and misses further points near the edges by about 1 meV.", "The undoped values hang on the gap, and the coefficient above all on the assumption that electrons and holes have the same relaxation time.", "Each mass is that of one parabolic band with as many electrons and the same conductivity or Seebeck coefficient. Those are of the electrons alone, and count the undoped crystal's own among them.", "The values without an axis are for grains of all orientations side by side.", "While one sign of carrier conducts, the coefficient depends on how the relaxation time changes with energy, and not on its length. The second set of values has scattering in proportion to the density of states, which in doped crystals missed measurements by more, nearly always falling short, and sometimes had the wrong sign.", "Doping only moves the Fermi level in the static crystal's bands, which is crude at 10²¹ per cm³. Phonon drag and polarons are left out, and whether the crystal can be so doped or so heated isn't calculated."], "caution": "Some of these results are doubtful; see the notes after them.", "structure": {"cell": {"a": 7.36, "b": 6.37, "c": 5.66}, "sites": [["Hg", "2a", 0, 0.1674, 0], ["Cd", "2a", 0, 0.835, 0.4926], ["Cd", "4b", 0.2489, 0.3326, 0.4929], ["O", "2a", 0, 0.1661, 0.589], ["O", "2a", 0, 0.8243, 0.1002], ["O", "4b", 0.2434, 0.6626, 0.6007]], "relaxed_in": "r²SCAN", "starting_structure": "a calculated one from the Alexandria database"}, "values": {"net_doping_per_cm3": [1e+18, 1e+19, 1e+20, 1e+21], "seebeck_coefficient_microvolt_per_K": {"300 K": [-87, -89, -30, null], "600 K": [-70, -78, -59, null], "900 K": [-67, -72, -80, null]}, "seebeck_coefficient_with_scattering_by_density_of_states_microvolt_per_K": {"300 K": [-112, -71, -6, null], "600 K": [-78, -68, -16, null], "900 K": [-66, -62, -29, null]}, "seebeck_coefficient_by_axis_microvolt_per_K": {"a": {"300 K": [-84, -84, -28, null], "600 K": [-64, -72, -55, null], "900 K": [-60, -65, -76, null]}, "b": {"300 K": [-86, -85, -28, null], "600 K": [-65, -72, -56, null], "900 K": [-60, -65, -76, null]}, "c": {"300 K": [-96, -105, -34, null], "600 K": [-90, -97, -67, null], "900 K": [-89, -93, -92, null]}}, "conductivity_over_relaxation_time_1e18_per_ohm_m_s": {"300 K": [1.1, 1.8, 9.9, null], "600 K": [3.1, 3.4, 9.7, null], "900 K": [5.4, 5.7, 10, null]}, "conductivity_over_relaxation_time_by_axis_1e18_per_ohm_m_s": {"a": {"300 K": [1.4, 2.2, 11, null], "600 K": [3.6, 4.0, 11, null], "900 K": [6.2, 6.4, 11, null]}, "b": {"300 K": [1.3, 2.1, 11, null], "600 K": [3.5, 3.9, 10, null], "900 K": [6.0, 6.3, 11, null]}, "c": {"300 K": [0.63, 1.1, 8.2, null], "600 K": [2.1, 2.4, 8.1, null], "900 K": [4.1, 4.4, 8.4, null]}}, "undoped_seebeck_coefficient_microvolt_per_K": {"300 K": -83, "600 K": -69, "900 K": -67}, "undoped_seebeck_coefficient_with_scattering_by_density_of_states_microvolt_per_K": {"300 K": -116, "600 K": -79, "900 K": -66}, "undoped_seebeck_coefficient_by_axis_microvolt_per_K": {"a": {"300 K": -81, "600 K": -63, "900 K": -60}, "b": {"300 K": -83, "600 K": -63, "900 K": -59}, "c": {"300 K": -91, "600 K": -89, "900 K": -89}}, "undoped_conductivity_over_relaxation_time_1e18_per_ohm_m_s": {"300 K": 1.1, "600 K": 3.0, "900 K": 5.4}, "undoped_conductivity_over_relaxation_time_by_axis_1e18_per_ohm_m_s": {"a": {"300 K": 1.3, "600 K": 3.6, "900 K": 6.1}, "b": {"300 K": 1.3, "600 K": 3.5, "900 K": 6.0}, "c": {"300 K": 0.6, "600 K": 2.1, "900 K": 4.1}}, "undoped_carriers_of_each_sign_per_cm3": {"300 K": 6e+18, "600 K": 2.1e+19, "900 K": 4.4e+19}, "fermi_level_above_the_conduction_band_bottom_eV": {"300 K": [0.03, 0.07, 0.32, null], "600 K": [0.1, 0.11, 0.31, null], "900 K": [0.16, 0.17, 0.31, null]}, "conductivity_mass_in_electron_masses": {"300 K": [0.18, 0.18, 0.28, null], "600 K": [0.22, 0.22, 0.29, null], "900 K": [0.26, 0.26, 0.3, null]}, "seebeck_mass_in_electron_masses": {"300 K": [0.19, 0.18, 0.21, null], "600 K": [0.18, 0.18, 0.22, null], "900 K": [0.2, 0.2, 0.23, null]}, "highest_power_factor_over_relaxation_time_1e10_W_per_m_K2_s": {"300 K": 1.4, "600 K": 3.4, "900 K": 6.8}, "doping_at_that_power_factor_per_cm3": {"300 K": 1e+19, "600 K": 7e+19, "900 K": 2e+20}, "seebeck_coefficient_at_that_power_factor_microvolt_per_K": {"300 K": -84, "600 K": -69, "900 K": -67}, "gap_of_these_bands_eV": 0.01}, "ground_state": {"method": "r²SCAN", "program": "dft", "energy_above_hull_meV_per_atom": 113, "magnetic_order": "none"}, "notes_on_the_results": {"notes": ["The undoped crystal's own electrons and holes change the coefficient by 10 μV/K or more up to 10¹⁹ per cm³ at 300 K, up to 10¹⁹ at 600 K and up to 10¹⁹ at 900 K, and the second set's often at heavier doping and lower temperature too. Those values hang on the gap, and on giving electrons and holes the same relaxation time. r²SCAN usually makes a gap too narrow. HSE06 gives these bands a gap of 0.56 eV.", "The bands have a gap of 0.01 eV, against a gap or overlap of under 0.05 eV without spin–orbit coupling. A narrow gap or an overlap can change much with the method, and these results with it.", "Within 0.3 eV of their bottom, the conduction bands have minima at Γ (one valley).", "If the real crystal has a gap, even HSE06 may leave it too narrow or closed, since the structure was relaxed without one, which can move the bonds that set it.", "A null Seebeck coefficient at one doping is where the Fermi level would lie over 0.5 eV beyond the gap, which wasn't calculated.", "The highest power factor is sought among the dopings of 10¹⁷ to 10²¹ per cm³ that give the coefficient the carriers' own sign, and leave the Fermi level within 0.5 eV of the gap. At 300, 600 and 900 K its coefficient is under 100 μV/K in size, so the carriers' own conduction of heat would leave a poor thermoelectric.", "The remaining notes are on the crystal's structure and ground state.", "The ground state's bands, in r²SCAN, touch or overlap only slightly, and that functional can close a real gap."]}, "run_times": {"this_property": ["r²SCAN+SOC single point with band energies, 4 runs (16 atoms, 200 k-points): from 49 s (bands at 25 k-points) to 86 s (bands at 62 k-points) on 16 vCPUs (AMD EPYC), summing to 4.2 min.", "BoltzTraP2, band interpolation and Boltzmann transport (16 atoms, 24 bands, 132 irreducible k-points): 19 s on 4 vCPUs (AMD EPYC).", "BoltzTraP2, band interpolation and search for valleys (16 atoms, 24 bands, 132 irreducible k-points): 9 s on 4 vCPUs (AMD EPYC).", "Together these used 69 vCPU-minutes."]}}